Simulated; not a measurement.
{"step": "AlH2(CH3)* → AlH(CH3)* + H*", "face": "CoAl(110)", "about": "Part of a network of reactions for the thermal atomic layer deposition of CoAl on itself. The slab was cut from the crystal at rev-vdW-DF2's lattice (a = 2.839 Å), and is 6.2 Å thick, with its lowest 50% of atoms held and Al and Co outermost. It's the face that NiAl and RhAl have lowest in rev-vdW-DF2, and its surface energy is 5% above that of CoAl's own lowest, (210), at the middle of the film's range of chemical potentials. In rev-vdW-DF2's tests of this slab with Cl, CO and an adatom, a finer k-mesh than the energies' moved an energy of adsorption by up to 0.02 eV (0.8%), a wider cell (where the site was the same) by 0.006 eV (0.3%), and more held layers by 0.04 eV (1.9%), where the percentages are of those energies' mean size. The clean slab has no moment in rev-vdW-DF2, but r²SCAN+rVV10 has a magnetic state that is 41 meV an atom lower, which isn't used.", "method": "Plane-wave PAW DFT in our DFT code. rev-vdW-DF2 made the structures and vibrations, from starts that learned potentials proposed, and r²SCAN+rVV10, optB88-vdW and RPBE are single points on those structures. optB88-vdW is close kin to rev-vdW-DF2, so their agreement shows little, and RPBE has no dispersion, so it binds large fragments too weakly. A star marks what is adsorbed. Each fragment is alone in its cell on a clean face, where a film that grows is crowded and rough. Energies are electronic, with no zero-point energy unless they say so. The slab is Al32Co32, with its lowest 32 atoms held, in a cell of 0.91 nm² by 22.5 Å, with a dipole correction. Its k-mesh is 2×2 shifted for structures and 3×3 shifted for energies, which are extrapolated from a Gaussian smearing of 0.2 eV. Each energy had a search for lower electronic states. rev-vdW-DF2's also tested for a magnet, and the other methods have spin only where it found one. Wavenumbers are with the slab held still, so by the reduced mass the stretch of a bond to one of its atoms is too low, by up to about half where that atom is much the lighter. Reactants and products are each at their lowest found, and apart, from runs that aren't among those timed here. Free molecules and solids were relaxed in rev-vdW-DF2 too, in cells and meshes of their own, and each method has one cutoff for them and the slab. Atoms count as bonded within 1.22 times the sum of their covalent radii plus 0.1 Å, and hollows of different stacking aren't told apart.", "search": "The learned potential PET-MAD began 18 scans and 40 guesses with the bonds half made, and refined the lowest, which it also tried at 24 other places. Another learned potential climbed from 32 copies of the lowest tops. DFT tried 1 of the lowest paths, and a lower one may exist. Moves between sites and conformers are taken to be faster than the step. One calculator jumped between all these structures, which is the likely cause of any warning on its trajectory's energy.", "known_errors": ["Against 15 barriers of small molecules on Ru, Rh, Ir and NiAl, derived from measurements (three are those of functionals that match molecular beams, one of them RPBE), the mean absolute error was 0.41 eV (46% of the mean size) in rev-vdW-DF2, 0.50 (55%) in r²SCAN+rVV10, 0.35 (39%) in optB88-vdW and 0.16 (18%) in RPBE. On average rev-vdW-DF2 put the 7 from the gas 0.56 eV (77%) too low, the 5 splittings on the surface 0.29 eV (31%) too low and the 3 recombinations 0.28 eV (22%) too high. In rev-vdW-DF2, 29 differences between them of over 0.2 eV (0.87 on average) were 58% off, and 86% had the right sign. So rev-vdW-DF2 missed our pass mark (0.2 eV and 25%, with differences under 50% off and 85% right in sign). RPBE met it. Trends between faces are barely tested. No measured case had a halogen, a precursor or a large ligand, or was on Mo or a silicide.", "In all 26 whole reactions that were checked against tabulated enthalpies (of metal halides, carbonyls and RuO₄), all four methods put the way from the gaseous precursor to the film too far uphill, by a mean 1.6 to 1.9 eV a molecule (47% to 57% of the mean size). Their spread doesn't show this error, and how it's shared among the steps is unknown.", "A random 162 steps were searched again on PET-MAD alone, about three times as hard and from another seed. In rev-vdW-DF2 its top was over 0.1 eV lower (about 14% of a typical barrier) in 24, and that much higher in 11. Only 10 of the lower ones were converged saddles that lead to the products, and those were at most 0.5 eV lower.", "As a test of the program alone, VASP made r²SCAN+rVV10 single points on the same structures for 1099 steps of smaller fragments without spin. Its barriers differed from our DFT code's by a mean 0.004 eV (0.6% of their mean size), and by at most 0.03."], "outcome": "The top is a saddle that was converged on DFT's forces, with a negative curvature along its mode. DFT relaxations from its two sides gave the structures before and after it. Those could stop at 0.05 eV/Å, so either may be a shelf and no true minimum.", "top_above_the_reactants_eV": {"rev-vdW-DF2": 0.01, "r²SCAN+rVV10": 0.01, "optB88-vdW": 0.01, "RPBE": 0.01, "range": "0.00 eV, of values near zero (0.00 eV without RPBE)"}, "top_above_the_free_molecule_eV": {"rev-vdW-DF2": -3.69, "r²SCAN+rVV10": -4.21, "optB88-vdW": -3.49, "RPBE": -3.1, "range": "1.11 eV, 31% of their mean size (0.72 eV without RPBE)", "signs": "agree"}, "reaction_energy_eV": {"rev-vdW-DF2": -0.17, "r²SCAN+rVV10": -0.16, "optB88-vdW": -0.16, "RPBE": -0.16, "range": "0.01 eV, 6% of their mean size (0.01 eV without RPBE)", "signs": "agree"}, "rates": {"about": "By transition-state theory, at kT/h over the highest in free energy of the top and the two sides, with no tunnelling, diffusion or count of equivalent paths. Where two fragments meet, a constant is per site, and is to be multiplied by both coverages. The adsorbate's atoms vibrate harmonically on a rigid slab, with imaginary modes and those under 50 cm⁻¹ raised to that, which understates the entropy of what is loosely bound.", "°C": [200, 300, 400], "forward": {"rev-vdW-DF2_zero_point_change_to_the_top_eV": -0.03, "rev-vdW-DF2_prefactor_over_the_top_at_300_°C_per_s": "7.7e+12", "log10_rate_constant_per_s": {"rev-vdW-DF2": [13.0, 13.1, 13.1], "r²SCAN+rVV10": [13.0, 13.0, 13.0], "optB88-vdW": [13.0, 13.0, 13.1], "RPBE": [13.0, 13.1, 13.1], "range": [0.0, 0.1, 0.1], "range_without_RPBE": [0.0, 0.1, 0.1]}}, "backward": {"rev-vdW-DF2_zero_point_change_to_the_top_eV": -0.03, "rev-vdW-DF2_prefactor_over_the_top_at_300_°C_per_s": "1.5e+13", "log10_rate_constant_per_s": {"rev-vdW-DF2": [11.4, 11.9, 12.1], "r²SCAN+rVV10": [11.6, 12.0, 12.2], "optB88-vdW": [11.5, 11.9, 12.1], "RPBE": [11.5, 11.9, 12.2], "range": [0.2, 0.1, 0.1], "range_without_RPBE": [0.2, 0.1, 0.1]}}, "from_the_gas": {"about": "Of an ideal gas that is trapped at every collision, and then either leaves or takes this step, on 15 sites a nm².", "collisions_per_site_and_s_at_10_Pa": [12000.0, 11000.0, 10000.0], "log10_chance_per_collision": {"rev-vdW-DF2": [0.0, 0.0, 0.0], "r²SCAN+rVV10": [0.0, 0.0, 0.0], "optB88-vdW": [0.0, 0.0, 0.0], "RPBE": [0.0, 0.0, 0.0], "range": [0.0, 0.0, 0.0], "range_without_RPBE": [0.0, 0.0, 0.0]}}}, "in_rev-vdW-DF2": {"apart": {"AlH2(CH3)*": "Al to 2 Al and 2 Co; H to 1 Co (×2)", "AlH(CH3)*": "Al to 2 Al and 2 Co; H to 1 Co", "H*": "H to 2 Co"}, "along_the_path": {"before": {"eV_against_the_top_on_the_structures_mesh": -0.01, "parting_Al1–H7_Å": 2.01, "bonded": "Al to 2 Al and 2 Co; H to 1 Co (×2)"}, "top": {"eV_against_the_top_on_the_structures_mesh": 0.0, "parting_Al1–H7_Å": 2.21, "bonded": "Al to 2 Al and 2 Co; H to 1 Co (×2)"}, "after": {"eV_against_the_top_on_the_structures_mesh": -0.14, "parting_Al1–H7_Å": 2.92, "bonded": "Al to 2 Al and 2 Co; H to 1 Co; H to 2 Co"}}, "at_the_top": {"bonds_to_the_slab_Å": {"Al1–Co(s)": [2.34, 2.36], "Al1–Al(s)": [2.8, 2.82], "H6–Co(s)": [1.53], "H7–Co(s)": [1.53]}, "own_bonds_Å": {"Al1–C2": 1.95, "C2–H3": 1.1, "C2–H4": 1.1, "C2–H5": 1.1, "Al1–H6": 1.98}, "bader_charge_e": 0.46, "bader_charges_e": {"Al1": 1.83, "C2": -0.74, "H3": 0.01, "H4": 0.01, "H5": 0.01, "H6": -0.38, "H7": -0.29}, "work_function_eV": {"clean": 5.0, "with_it": 4.59}, "d_band_centre_of_the_bonded_atoms_when_clean_eV": -0.72, "largest_move_of_a_slab_atom_Å": 0.15, "wavenumbers_cm-1": "289i 21 66 93 148 191 205 249 256 598 630 655 664 1179 1396 1397 1762 1768 2939 3010 3024", "structure_Å": "Al1 0.00 0.00 1.79; C2 0.03 0.08 3.74; H3 1.01 0.43 4.10; H4 -0.73 0.79 4.10; H5 -0.17 -0.90 4.19; H6 -1.16 -1.57 1.40; H7 1.12 1.83 1.25; Al(s) 1.66 -1.23 -0.09; Al(s) -1.74 1.17 -0.10; Co(s) -0.86 -1.20 -0.05; Co(s) 0.80 1.15 -0.08"}}, "notes": ["No barrier was sought between the gas and its adsorbed state."], "run_times": ["a search for a fragment's poses with the learned potential PET-MAD (71 atoms): 219 s on 16 vCPUs (AMD EPYC).", "a search for a step's saddles with the learned potential PET-MAD (71 atoms): 543 s on 16 vCPUs (AMD EPYC).", "rev-vdW-DF2 search for a saddle and its ends in our DFT code, with the learned potential PET-MAD choosing the steps (71 atoms): 224 s on 16 vCPUs (AMD EPYC).", "rev-vdW-DF2 relaxation of a slab in our DFT code (64 atoms): 17 s on 16 vCPUs (AMD EPYC).", "rev-vdW-DF2 single point on a slab in our DFT code, with a search for lower electronic states, 3 runs (64 to 71 atoms): 11 to 509 s each on 16 vCPUs (AMD EPYC).", "r²SCAN+rVV10 single point on a slab in our DFT code, with a search for lower electronic states, 2 runs (64 to 71 atoms): 62 to 94 s each on 16 vCPUs (AMD EPYC).", "optB88-vdW single point on a slab in our DFT code, with a search for lower electronic states, 2 runs (64 to 71 atoms): 23 to 33 s each on 16 vCPUs (AMD EPYC).", "RPBE single point on a slab in our DFT code, with a search for lower electronic states, 2 runs (64 to 71 atoms): 15 to 40 s each on 16 vCPUs (AMD EPYC).", "searches for saddles and their ends with a learned potential, and not DFT (71 atoms): 9 s on one shared H100.", "rev-vdW-DF2 force constants of an adsorbate by finite differences in our DFT code, 2 runs (71 atoms): 191 to 270 s each on 16 vCPUs (AMD EPYC)."]}